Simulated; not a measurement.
{"formula": "K2LiAlH6", "space_group": "R-3m", "property": "band gap", "method": {"name": "HSE06, without phonons or spin–orbit coupling, but for the values that name the coupling", "program": "dft", "known_error": "In our tests on 150 semiconductors to which it gave 1 to 4 eV, HSE06 missed the measured gap by 0.3 eV on average, and was up to about 1 eV too narrow in ionic ones."}, "notes": ["Coordinates of k are in the reciprocal axes of the conventional cell."], "values": {"band_gap_eV": 3.7, "gap_type": "indirect", "valence_top_at": "zone-boundary point k = (0, 0.5, 1)", "conduction_bottom_at": "Γ", "least_direct_gap_eV": 4.05, "least_direct_gap_at": "Γ", "band_gap_with_spin_orbit_eV": 3.7}, "structure": {"cell": {"a": 5.564, "c": 27.142}, "sites": [["K", "6c", 0, 0, 0.127], ["K", "6c", 0, 0, 0.2863], ["Li", "6c", 0, 0, 0.4075], ["Al", "3a", 0, 0, 0], ["Al", "3b", 0, 0, 0.5], ["H", "18h", 0.1445, 0.8555, 0.4608], ["H", "18h", 0.1512, 0.8488, 0.0372]], "relaxed_in": "r²SCAN", "starting_structure": "a calculated one from the Materials Project"}, "ground_state": {"method": "r²SCAN", "program": "dft", "energy_above_hull_meV_per_atom": 0, "band_gap_eV": 3.26, "magnetic_order": "none"}, "notes_on_the_results": {"notes": ["Spin–orbit coupling doesn't change the gap in r²SCAN on this structure, and so is taken not to change HSE06's."]}, "run_times": {"this_property": ["HSE06 single point with band energies (20 atoms, 25 k-points, bands at 2 k-points): 10 s on 16 vCPUs (AMD EPYC).", "r²SCAN+SOC single point with band energies (20 atoms, 32 k-points, with a search for the band edges over many further k-points): 4 s on 16 vCPUs (AMD EPYC).", "Together these used 3.7 vCPU-minutes.", "Of these, the runs added for a study of the band edges with spin–orbit coupling (methods run: r²SCAN+SOC) used 64 vCPU-seconds.", "A calculation may also rest on runs that weren't added for it."]}}